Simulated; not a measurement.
{"property": "XPS core-level shifts at a defect", "host": "β-Ga₂O₃", "formula": "Ga2O3", "space_group": "C2/m", "defect": "Zn on a site of Ga next to an interstitial Li", "symbol": "Zn_Ga–Li_i(0)", "charge": 0, "series": ["Core-level shifts of Li in β-Ga₂O₃", "Core-level shifts of Zn in β-Ga₂O₃", "Core-level shifts of the host's atoms around a guest on a site of Ga next to an interstitial Li in β-Ga₂O₃"], "method": "Every value is calculated by DFT, and not measured, in the plane-wave PAW program VASP 6.6.1. The cell has 170 sites, on a lattice from r²SCAN in our DFT code, with one mean-value k-point, a cutoff of 410 eV, a finer grid for the density than usual and the PAW files Ga_d_GW, Li_GW, O and Zn. The start is the lowest state of this charge in an earlier search of many sites, shapes and spins, in r²SCAN and HSE06. Its relaxation is in the meta-GGA r²SCAN, as a closed shell. That state's bonds, charges and core levels are used to choose at most three atoms, within 5.5 Å of the defect. On that structure, r²SCAN, the screened hybrid HSE06 and the GGA PBEsol give each one's binding energy as the difference of two total energies (ΔSCF), without and with a whole core hole. Its electron leaves the cell, the valence electrons relax, and the atoms and the other core electrons are held. The hole has no spin, and there is no spin–orbit coupling. Such an energy holds a constant of the PAW file, so only its shift is given, from a reference in the same supercell. Our own code aligns each cell with the perfect one by its far atoms' core levels, and takes out the potential of a charged defect's images, as Kumagai and Oba's point charges (Phys. Rev. B 89, 195205) in the crystal's calculated static permittivity. Bader charges are from critic2, with the smooth valence density summed in the whole density's basins, so they can differ from all-electron ones. The warm-ups start from neutral atoms' density, which in a charged cell draws a harmless warning from VASP's mixer (BRMIX).", "definitions": "A positive shift is to a higher binding energy. It's that between two peaks of one sample, with one Fermi level, in the limit of few defects. A defect that moves the Fermi level also moves all the peaks together, which isn't counted. A charged defect's own potential is counted, with no screening by free carriers or by a nearby defect of the other sign. The initial-state part is from the Kohn–Sham core level in the ground state, and the screening part is the rest, which is negative where the electrons screen the hole better than at the reference. The final state is the one that an SCF with a closed shell reached, and there are no satellites, widths or intensities. Few atoms lie beside a dilute defect, so a shift doesn't show that its peak could be seen. A small v is a vacancy.", "lab_check": "This method missed its lab check, whose mark was a mean miss of 25%. On 36 shifts of a host's atom with one or two known bonds changed, r²SCAN's mean miss was 0.63 eV, or 56% of the measured shifts' mean size (59% in HSE06 and 52% in PBEsol). Of the 34 that were measured at 0.3 eV or more, it gave 33 the right sign and 1 almost no shift, but it gave the smaller shift of Si–H in silicon the wrong sign. All are lines of O, C, Si, Ge or As, so no metal's line was checked, and none was measured at a lone defect in a bulk crystal. They are of the same bond at a surface, at an interface or in a film, where its strain, screening and charge differ. Our shift was too large in 13 of the 14 where our defect was charged (mostly O–H), and too small in 15 of the 22 where it was neutral. On 6 shifts between two forms of a guest, mostly in heavily doped or implanted samples, r²SCAN's mean miss was 2.55 eV (89%), with every sign right. Most of that miss is from two shifts in SiO₂ between forms of opposite charge, which it made about 2.5 times too large.", "known_error": "In our tests in r²SCAN, a cell about twice as large moved 35 shifts at 16 charged defects by a mean 0.02 eV (1.5% of their mean size) and at most 0.08, and 12 shifts at 6 neutral ones by a mean 0.04 eV (6%) and at most 0.15, at a deep defect in silicon. A cutoff of 600 eV with harder PAW files for the light elements moved 20 shifts by a mean 0.01 eV (0.7%). Like atoms' core levels in the perfect cells differ by up to 0.04 eV, and mostly by under 0.01, so a shift of under 0.1 eV means little. Searching 61 defects again, with three times the random moves, found a lower state at 7 of their 183 stable charges (4%).", "lines": [{"line": "Li 1s", "atom": "Li1", "which": "the defect's own Li", "neighbours_in_r²SCAN": "4 O at 1.81 to 2.11 Å, 1 Zn at 2.25 Å and 1 Ga at 2.33 Å", "Bader_charge_in_r²SCAN_e": 0.82, "against": "the line of Li_Ga(-2) in the same crystal", "shift_eV": {"r²SCAN": 1.33, "HSE06": 1.32, "PBEsol": 1.25}, "agreement_between_methods": "The three methods agree on the sign. They span 0.08 eV, or 6% of their mean size.", "parts_in_r²SCAN_eV": {"initial_state": 1.81, "screening": -0.48}, "alignment_and_images_included_in_r²SCAN_eV": 0.65, "reference_sites_in_r²SCAN": [{"neighbours": "6 O at 1.98 to 2.26 Å", "Bader_charge_e": 0.87}]}, {"line": "Zn 2p", "atom": "Zn2", "which": "the defect's own Zn", "neighbours_in_r²SCAN": "6 O at 1.91 to 2.29 Å and 1 Li at 2.25 Å", "Bader_charge_in_r²SCAN_e": 1.35, "against": "the line of Zn_Ga(-1) in the same crystal", "shift_eV": {"r²SCAN": 0.82, "HSE06": 0.83, "PBEsol": 0.79}, "agreement_between_methods": "The three methods agree on the sign. They span 0.04 eV, or 5% of their mean size.", "parts_in_r²SCAN_eV": {"initial_state": 0.92, "screening": -0.1}, "alignment_and_images_included_in_r²SCAN_eV": 0.31, "reference_sites_in_r²SCAN": [{"neighbours": "6 O at 2.00 to 2.21 Å", "Bader_charge_e": 1.38}]}, {"line": "O 1s", "atom": "O6", "which": "the O whose bonds the defect changes most, or one of several such, which is on or near a site of its own, 1.9 Å from the nearest part of the defect", "neighbours_in_r²SCAN": "2 Ga at 1.81 Å and 1 Zn at 1.91 Å", "Bader_charge_in_r²SCAN_e": -1.3, "against": "the line of O on the same kind of site in the perfect crystal", "shift_eV": {"r²SCAN": -0.39, "HSE06": -0.42, "PBEsol": -0.36}, "shift_from_the_mean_line_of_all_its_sites_eV": {"r²SCAN": -0.27, "HSE06": -0.29, "PBEsol": -0.26}, "agreement_between_methods": "The three methods agree on the sign. They span 0.06 eV, or 15% of their mean size.", "parts_in_r²SCAN_eV": {"initial_state": -0.47, "screening": 0.08}, "alignment_and_images_included_in_r²SCAN_eV": -0.03, "reference_sites_in_r²SCAN": [{"share": 0.33, "neighbours": "4 Ga at 1.87 to 2.08 Å", "Bader_charge_e": -1.31, "shift_from_the_mean_eV": 0.1}, {"is_this_atom's": true, "share": 0.33, "neighbours": "3 Ga at 1.84 to 1.94 Å", "Bader_charge_e": -1.3, "shift_from_the_mean_eV": 0.12}, {"share": 0.33, "neighbours": "3 Ga at 1.84 to 1.94 Å", "Bader_charge_e": -1.3, "shift_from_the_mean_eV": -0.22}]}], "structure_in_r²SCAN": {"shape": "One Li lies between the sites, with 4 O at 1.81 to 2.11 Å, 1 Zn at 2.25 Å and 1 Ga at 2.33 Å. One Zn lies 0.36 Å from a 6-fold site of Ga, with 6 O at 1.91 to 2.29 Å and 1 Li at 2.25 Å. Those two atoms are 2.25 Å apart. The site of Ga that holds Zn is of kind 2 of 2, which has 6 O at 1.94 to 2.07 Å in the perfect crystal.", "largest_force_eV_per_Å": 0.02, "triplet_above_the_closed_shell_at_this_structure_and_k_point_eV": 3.58, "nearest_and_most_shifted_atoms": {"columns": "atom, x, y and z (Å from the defect's middle), Bader charge (e), and initial-state shift (eV; Ga 2p, Li 1s, O 1s and Zn 2p) from its own site in the perfect crystal, or for one of the defect's own atoms from its reference", "rows": ["Li1 0.797 0.000 -0.794 +0.82 +1.81", "Zn2 -0.797 0.000 0.794 +1.35 +0.92", "O3 2.348 0.004 -1.722 -1.34 +0.27", "O4 -0.178 -1.541 -0.648 -1.33 -0.30", "O5 -0.180 1.540 -0.649 -1.33 -0.29", "O6 -2.603 -0.002 0.177 -1.30 -0.47", "O7 -0.673 -1.607 2.018 -1.30 -0.12", "O8 -0.676 1.610 2.015 -1.30 -0.13", "O9 1.460 0.003 1.207 -1.33 -0.25", "Ga10 2.960 0.006 0.082 +1.87 +0.26", "Ga11 -0.705 1.551 -2.403 +1.89 +0.00", "Ga12 -0.709 -1.556 -2.401 +1.89 +0.00", "Ga13 -0.517 -3.012 0.551 +2.00 -0.07", "Ga14 -0.520 3.013 0.547 +2.00 -0.07", "O15 -2.987 0.004 2.970 -1.30 +0.06", "O16 -1.655 -0.001 -2.687 -1.29 +0.05", "Ga17 -3.499 1.545 -0.076 +1.91 -0.19", "Ga18 -3.501 -1.549 -0.080 +1.91 -0.19"]}, "references": {"Li_Ga(-2)": "One Li lies on a 6-fold site of Ga, with 6 O at 1.98 to 2.26 Å. The site of Ga that holds Li is of kind 2 of 2, which has 6 O at 1.94 to 2.07 Å in the perfect crystal.", "Zn_Ga(-1)": "One Zn lies on a 6-fold site of Ga, with 6 O at 2.00 to 2.21 Å. The site of Ga that holds Zn is of kind 2 of 2, which has 6 O at 1.94 to 2.07 Å in the perfect crystal."}, "primitive_cell_Å": ["0.0000 3.0398 0.0000", "-1.3888 0.0000 5.6410", "6.1283 -1.5199 0.0022"], "supercell_matrix": [[-2, -2, -1], [-4, 1, 0], [1, -1, -2]], "nearest_image_Å": 12.6}, "run_times": ["r²SCAN relaxation in VASP, with core levels and a triplet's single point, 3 runs (170 to 171 atoms): 1,922 to 2,221 s each on 16 vCPUs (AMD EPYC, Intel Xeon).", "r²SCAN relaxation of the perfect cell in VASP, with core levels (170 atoms): 1,010 s on 16 vCPUs (AMD EPYC).", "r²SCAN single point in VASP, and its Bader charges in critic2, 4 runs (170 to 171 atoms): 614 to 1,062 s each on 16 vCPUs (AMD EPYC, Intel Xeon).", "r²SCAN single points without a core hole and with each, in VASP, from a semilocal warm-up, 4 runs (170 to 171 atoms): 1,488 to 3,100 s each on 16 vCPUs (AMD EPYC).", "HSE06 single point without a core hole, in VASP, from a semilocal warm-up, 4 runs (170 to 171 atoms): 2,408 to 3,405 s each on 16 vCPUs (AMD EPYC).", "HSE06 single point with a core hole, in VASP, from a semilocal warm-up, 8 runs (170 to 171 atoms): 2,636 to 4,210 s each on 16 vCPUs (AMD EPYC, Intel Xeon).", "PBEsol single points without a core hole and with each, in VASP, from a semilocal warm-up, 4 runs (170 to 171 atoms): 421 to 1,603 s each on 16 vCPUs (AMD EPYC).", "PBEsol single point without a core hole, in VASP, from a semilocal warm-up (170 atoms): 371 s on 16 vCPUs (AMD EPYC)."]}